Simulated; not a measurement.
{"conductor": "W (bcc)", "space_group": "Im-3m (229)", "shape": "a free-standing wire along [111]", "atoms_in_the_bare_cut's_repeat": "W3", "nominal_diameter_nm_at_r²SCAN's_lattice": 0.47, "series": ["The wires of W (bcc) along [111]"], "about": "The ballistic conductance counts the channels that are open along the current, with the atoms at rest. It's the most that this perfect periodic structure could pass, with ideal contacts, and isn't a resistivity: a real line conducts far less once it's longer than a mean free path, and roughness can scatter its surface's states most.", "method": "Plane-wave PAW DFT in VASP, in r²SCAN, PBEsol, RPBE and PBEsol+SOC, at 450 eV, with the datasets W_sv, about 11 Å of vacuum and no dipole correction. The structure is r²SCAN's, and in PBEsol and RPBE it's scaled evenly to that method's own bulk volume, without being relaxed again. PBEsol+SOC adds spin–orbit coupling to PBEsol's converged potential, without further self-consistency. The self-consistent run, which gives the work function, has a Gaussian smearing of 0.06 eV, and k-points that span 150 Å or more. In its fixed potential we took the bands and their slopes at 99 k-points in r²SCAN, on a mesh that is 5 times as fine near the Fermi level. Our own script then continued each level linearly across its cell of that mesh, found the chemical potential at 300 K, and averaged the number of open channels over the electrons' energies. The bulk's values are calculated likewise, along the same direction. The nominal diameter and cross-section are those of a cylinder that holds the conductor's atoms at the bulk's mean volume for an atom. The excess energy is at 0 K, over as much of the bulk crystal as its atoms make. 1 fΩ m² is 10⁻¹⁵ Ω m², and one quantum is 77.5 µS.", "structure_found_by": "Of the round cuts of about this diameter through the crystal, we took the one that breaks the fewest bonds for its girth, by a count of bonds and not by DFT. It keeps r²SCAN's bulk lattice along its axis, in the shortest repeat. PBEsol relaxed all its atoms, both as cut and from a shaken start with no symmetry. The shaken one ended no lower, to within 4 meV, so r²SCAN then relaxed the other. Longer repeats and other packings weren't searched, so it needn't be the lowest form, and a real wire might reconstruct or break up. r²SCAN's relaxation has 0.1 eV of smearing, and k-points that span 40 Å or more. With those it also tried a start with parallel moments and one with mixed signs. Moments lowered it, but were all under 0.1 μB once it had relaxed again. r²SCAN's final run at that structure had no spin and a conductance along [111] of 3.1 per fΩ m². Another start ended 46 meV lower, with a largest moment of 0.30 μB and a conductance along [111] of 2.1 per fΩ m². We then relaxed it once more, from that other start, with the final run's settings, and with each stage taking the last one's density. It then lay 46 meV below the first of those two states. The results are all at this last structure, where the other methods start from its moments, and take a start from larger ones only if it ends over 3 meV lower. Another magnetic order may be lower still.", "tests": "Our sums gave free electrons' exact conductance within 1% in one, two and three dimensions, but they can miscount at a node or a small gap, usually upwards, unless the mesh there is very fine. Several metals' bulk conductances are within about 1% of those that a second code, our DFT code, gave by another method, and CoSi's and CuAl2's within 3%. A finer mesh moved most tested bulks' by at most about 1%. In six wires, of Cu, Ru, Mo, NiAl, CoSi and NbAs, a cutoff of 600 eV, 5 Å more vacuum or denser k-points in the self-consistent run moved r²SCAN's conductance by at most 1.3%, its excess energy by 0.2% and its work function by 0.09 eV (2%). Two other settings matter more. ", "lab_check": "The conductance hasn't been checked against measurements. The work functions missed our check, on 24 clean faces of ten elements, in films of 1.5 nm or more, against Derry, Kern and Worth's recommended values (as arXiv:1902.07811 quotes them). On average r²SCAN's were 0.28 eV (5.9%) off, PBEsol's 0.20 eV (4.2%) and RPBE's 0.41 eV (8.7%), mostly too low, where our mark was 5%. Their changes between faces were 38 to 43% off, against a mark of 35%, though about 89% had the right sign.", "doubts": ["Some of these results are doubtful; see the notes after them."], "results": {"r²SCAN": {"ballistic_conductance_along": {"[111]": {"in_quanta_of_2e2_over_h": 4.74, "per_area_of_the_cross_section_per_fOhm_m2": 2.11, "the_bulk's_per_fOhm_m2": 0.834, "over_the_bulk's": 2.52, "quanta_with_the_chemical_potential_shifted_by_eV": {"-0.2": 5.58, "-0.1": 4.85, "+0.1": 5.44, "+0.2": 5.74}, "percent_in_the_up_spin": 63, "conductivity_over_the_bulk's_if_all_states_had_one_lifetime": 2.03}}, "density_of_states_at_the_chemical_potential_per_eV_and_atom_of_the_conductor": 0.969, "the_bulk's_density_of_states": 0.37, "work_function_eV": 4.29, "excess_energy_eV_per_atom": 3.179, "excess_energy_per_nominal_surface_J_m2": 3.76, "moments_in_the_atoms'_spheres_muB": {"least": 0.3, "most": 0.3, "sum": 0.9}}, "PBEsol": {"lengths_scaled_by": 0.9949, "ballistic_conductance_along": {"[111]": {"in_quanta_of_2e2_over_h": 6.99, "per_area_of_the_cross_section_per_fOhm_m2": 3.14, "the_bulk's_per_fOhm_m2": 0.953, "over_the_bulk's": 3.29, "quanta_with_the_chemical_potential_shifted_by_eV": {"-0.2": 4.1, "-0.1": 6.53, "+0.1": 7.0, "+0.2": 6.98}, "conductivity_over_the_bulk's_if_all_states_had_one_lifetime": 2.09}}, "density_of_states_at_the_chemical_potential_per_eV_and_atom_of_the_conductor": 1.79, "the_bulk's_density_of_states": 0.442, "work_function_eV": 4.36, "excess_energy_eV_per_atom": 3.222, "excess_energy_per_nominal_surface_J_m2": 3.85, "moments_in_the_atoms'_spheres_muB": "none"}, "RPBE": {"lengths_scaled_by": 1.008, "ballistic_conductance_along": {"[111]": {"in_quanta_of_2e2_over_h": 6.96, "per_area_of_the_cross_section_per_fOhm_m2": 3.05, "the_bulk's_per_fOhm_m2": 0.862, "over_the_bulk's": 3.53, "quanta_with_the_chemical_potential_shifted_by_eV": {"-0.2": 4.16, "-0.1": 6.08, "+0.1": 6.99, "+0.2": 6.86}, "conductivity_over_the_bulk's_if_all_states_had_one_lifetime": 2.22}}, "density_of_states_at_the_chemical_potential_per_eV_and_atom_of_the_conductor": 1.91, "the_bulk's_density_of_states": 0.428, "work_function_eV": 4.15, "excess_energy_eV_per_atom": 2.808, "excess_energy_per_nominal_surface_J_m2": 3.27, "moments_in_the_atoms'_spheres_muB": "none"}, "PBEsol+SOC": {"lengths_scaled_by": 0.9949, "ballistic_conductance_along": {"[111]": {"in_quanta_of_2e2_over_h": 6.74, "per_area_of_the_cross_section_per_fOhm_m2": 3.02, "the_bulk's_per_fOhm_m2": 0.869, "over_the_bulk's": 3.48, "quanta_with_the_chemical_potential_shifted_by_eV": {"-0.2": 5.05, "-0.1": 6.01, "+0.1": 6.84, "+0.2": 5.55}, "conductivity_over_the_bulk's_if_all_states_had_one_lifetime": 2.25}}, "density_of_states_at_the_chemical_potential_per_eV_and_atom_of_the_conductor": 1.94, "the_bulk's_density_of_states": 0.411}}, "agreement_on_the_conductance_per_area": {"[111]": {"range_across_methods_as_percent_of_their_mean": 36, "it_is": "above the bulk's in every method"}}, "inside_the_wire": {"about": "In r²SCAN. The shares of the conductance along [111] weigh each state by its projections on the atoms' spheres, which favour d orbitals.", "a_bond_joins_atoms_of_the_ideal_cut_within_A": 3.3, "percent_of_the_bulk's_bonds_lost": 57, "mean_change_in_a_bond's_length_percent": -6.5, "widest_distance_across_between_nuclei_A": 2.3, "percent_of_atoms_that_lost_a_bond": 100, "percent_of_the_conductance_on_those": 100}, "structure_in_r²SCAN": {"repeat_A": [[2.7477, 0.0, 0.0]], "currents'_directions": {"[111]": [1.0, 0.0, 0.0]}, "atoms_A": [["W", 0.0, 3.5, 4.758], ["W", 1.832, 4.63, 6.714], ["W", 0.916, 2.37, 6.714]], "their_moments_muB": [0.3, 0.3, 0.3]}, "notes_on_the_results": {"doubts": ["It has moments in r²SCAN, unlike the bulk in these runs. r²SCAN tends to overestimate a metal's moments, so they may be too large or spurious.", "The methods differ by over half on the largest moment, which is part of their spread.", "In r²SCAN two starts ended in different states of the spins, and this is the lowest that we found."]}, "run_times": ["r²SCAN relaxation of a bulk crystal, in VASP, 2 runs (1 atoms): 13 to 32 s each on 16 vCPUs (AMD EPYC, Intel Xeon).", "r²SCAN bands of a bulk crystal, in VASP (1 atoms): 272 s on 16 vCPUs (AMD EPYC).", "PBEsol relaxation of a bulk crystal, in VASP, 2 runs (1 atoms): 5 to 12 s each on 16 vCPUs (AMD EPYC).", "PBEsol bands of a bulk crystal, in VASP (1 atoms): 67 s on 16 vCPUs (Intel Xeon).", "RPBE relaxation of a bulk crystal, in VASP, 2 runs (1 atoms): 11 to 16 s each on 16 vCPUs (AMD EPYC, Intel Xeon).", "RPBE bands of a bulk crystal, in VASP (1 atoms): 48 s on 16 vCPUs (Intel Xeon).", "PBEsol bands with spin–orbit coupling of a bulk crystal, in VASP (1 atoms): 193 s on 16 vCPUs (Intel Xeon).", "PBEsol relaxation of a wire, in VASP, 2 runs (3 atoms): 21 to 24 s each on 16 vCPUs (Intel Xeon).", "r²SCAN relaxation of a wire, in VASP, 2 runs (3 atoms): 39 to 59 s each on 16 vCPUs (AMD EPYC, Intel Xeon).", "r²SCAN single point of a wire, in VASP, 4 runs (3 atoms): 74 to 1,071 s each on 16 vCPUs (AMD EPYC, Intel Xeon).", "r²SCAN bands of a wire, in VASP, 2 runs (3 atoms): 396 to 1,809 s each on 16 vCPUs (AMD EPYC).", "r²SCAN single point of a bulk crystal, in VASP (1 atoms): 135 s on 16 vCPUs (AMD EPYC).", "PBEsol bands of a wire, in VASP, 2 runs (3 atoms): 148 to 205 s each on 16 vCPUs (AMD EPYC).", "PBEsol single point of a bulk crystal, in VASP (1 atoms): 58 s on 16 vCPUs (AMD EPYC).", "RPBE bands of a wire, in VASP, 2 runs (3 atoms): 139 to 241 s each on 16 vCPUs (AMD EPYC).", "RPBE single point of a bulk crystal, in VASP (1 atoms): 91 s on 16 vCPUs (AMD EPYC).", "PBEsol bands with spin–orbit coupling of a wire, in VASP, 2 runs (3 atoms): 245 to 337 s each on 16 vCPUs (AMD EPYC).", "r²SCAN relaxation and then bands of a wire, in VASP (3 atoms): 2,688 s on 16 vCPUs (AMD EPYC).", "PBEsol single point of a wire, in VASP (3 atoms): 68 s on 16 vCPUs (AMD EPYC).", "RPBE single point of a wire, in VASP (3 atoms): 119 s on 16 vCPUs (AMD EPYC)."]}